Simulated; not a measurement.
{"formula": "AlPO4", "space_group": "P3_121", "property": "point defect", "of": {"defect": "Mn on Al's site"}, "method": {"name": "r²SCAN supercell at one k-point, searched from several starting structures in PBEsol, corrected for its size, and set against HSE06's band edges", "program": "VASP 6.6.1, with our DFT code for the band edges and the permittivity, and pydefect 0.10.1 for the correction", "known_error": "Twenty-nine levels of Ti to Cu, nearly all in tetrahedral semiconductors, were 0.2 eV from measured ones on average, but both in gaps of over 3.5 eV were 0.8 too high; formation energies were 0.5 eV off for Schottky and Frenkel pairs, nearly all in halides, and a like calculation of neutral oxygen vacancies was 0.8 eV off."}, "notes": ["Only the nearest neighbours are listed, so longer bonds may be left out.", "The remaining notes are on the crystal's structure and ground state.", "The gap in r²SCAN is typically 20 to 30% too narrow, by our tests."], "caution": "Some of these results are doubtful; see the notes after them.", "values": {"stable_charges": null, "transition_levels": null, "formation_energy_with_fermi_level_at_valence_band_top_eV": null, "formation_energy_with_fermi_level_in_mid_gap_eV": null}, "structure": {"cell": {"a": 4.952, "c": 10.972}, "sites": [["Al", "3a", 0.4658, 0, "1/3"], ["P", "3b", 0.4659, 0, "5/6"], ["O", "6c", 0.1229, 0.7069, 0.2694], ["O", "6c", 0.1557, 0.7413, 0.7833]], "relaxed_in": "r²SCAN", "starting_structure": "a measured one from the Crystallography Open Database"}, "ground_state": {"method": "r²SCAN", "program": "our DFT code", "energy_above_hull_meV_per_atom": 0, "magnetic_order": "none"}, "notes_on_the_results": {"notes": ["Charges from +4 to −4 were calculated, in a supercell of 72 atoms whose images lie 9.9 Å apart. There, at one mean-value k-point, away from Γ, VASP relaxed 49 defect structures with PBEsol, and then, with r²SCAN, the best at each charge that the defect held. A relaxation stops, often at its first step in the second functional, once it is predicted to gain under 4 meV more in the first or 8 meV in the second, and that gain is counted. One that runs out of steps may have up to 50 meV left. The size correction (after Kumagai and Oba) uses a static permittivity of 4.5.", "The band edges are HSE06's, by our DFT code, 7.7 eV apart. Aligned by the mean electrostatic potential, HSE06's valence-band top lies 0.88 eV below r²SCAN's, and its conduction-band bottom 0.31 eV above r²SCAN's, whose gap is 6.53 eV with the supercell's settings. Unless it is said below, a deep level stays put while those edges move, so its depth changes by that edge's shift.", "The defect's levels aren't settled, since at a charge of −4 the whole cell rearranged. Started from the same rearrangement, the perfect supercell gains nothing that matters in PBEsol, so the rearrangement is the defect's own, and reaches too far for this cell.", "The study goes on without counting those runs of the defect, so none of the numbers below is settled. As the Fermi level rises through the gap, the defect's charge goes from +2 to +1, then 0, then −1. (+2/+1) lies 0.07 eV above the valence-band top and 7.64 eV below the conduction-band bottom. (+1/0) lies 1.67 eV above the valence-band top and 6.04 eV below the conduction-band bottom. (0/−1) lies 3.87 eV above the valence-band top and 3.84 eV below the conduction-band bottom.", "At a charge of +2, with two unpaired electrons and 87% of the atoms' spin on one Mn, it has 4 O at 1.71 Å, where Al had 4 O at 1.74 Å. At a charge of +1, with three unpaired electrons and 94% of the atoms' spin on one Mn, it has 4 O at 1.78 Å, where Al had 4 O at 1.74 Å. At a charge of 0, with four unpaired electrons and 96% of the atoms' spin on one Mn, it has 4 O at 1.84 to 1.88 Å, where Al had 4 O at 1.74 Å. At a charge of −1, with five unpaired electrons and 96% of the atoms' spin on one Mn, it has 4 O at 1.99 to 2.01 Å, where Al had 4 O at 1.74 Å.", "Formation energy, not settled: 0.86 eV with the Fermi level in mid-gap (−0.87 eV at the valence-band top and −2.97 eV at the conduction-band bottom), under the conditions of growth that favour the defect most, with chemical potentials, counted from the elements at 0 K, of −2.58 eV for Mn and −5.97 eV for Al, in equilibrium with solid MnPO₄ (structure by analogy). Where the energy is below zero, the defect would form until it had moved the Fermi level.", "At a charge of −1 the defect can capture a hole from the valence-band top, which frees 3.87 eV. Its luminescence isn't settled, since its levels aren't, so these numbers are only for information. The atoms then move, by 4.4 amu^½ Å in mass-weighted distance, and give 1.41 eV to phonons, so the emission peaks at 2.47 eV. Of that relaxation, 0.39 eV is the correction for the cell's size, mostly for the ions' polarisation beyond it. The motion and its forces are only those within the cell. By the forces that set off that motion, the phonons' mean energy is 80 meV, and so the Huang–Rhys factor is 18. That makes the band 0.79 eV wide at half its height in the cold, and 0.83 eV at 300 K. The two states' parabolas cross 1.1 eV up, which is the classical barrier to capture without light. Any error in HSE06's gap passes into these energies.", "At a charge of −4 at least one starting structure didn't settle, or rearranged the whole cell, and is left out. Where Mn has a partly filled d or f shell, its levels are less sure, since r²SCAN misplaces such a shell. That near the valence-band top, and at so high a charge, (+2/+1) may not lie in the gap at all, given the error of the correction for the cell's size.", "These further numbers aren't settled. Another state at a charge of −4 isn't counted, since the whole cell rearranged. If it is counted, then by r²SCAN's own states, at +4, +2, +1, 0, −1, −2, −3 and −4, the uncounted state at a charge of −4 misses being stable by 3.77 eV."]}, "run_times": {"this_property": ["Our DFT code, r²SCAN single point (18 atoms, 75 k-points): 11 s on 4 vCPUs (AMD EPYC).", "Our DFT code, HSE06 single point with band energies (18 atoms, 36 k-points, bands at 1 k-point): 36 s on 16 vCPUs (AMD EPYC).", "Our DFT code, r²SCAN single point with band energies (18 atoms, 108 k-points, bands at 4 k-points): 8 s on 4 vCPUs (AMD EPYC).", "Our DFT code, r²SCAN DFPT Γ-point phonons, permittivity and Born charges with their ground state (18 atoms, 75 k-points, further k-points of its own for the field's response): 34 s on 16 vCPUs (AMD EPYC).", "pydefect, finite-size charge corrections, 52 runs: 2 to 3 s each on 4 vCPUs, summing to 1.8 min.", "Its runs, timed or not, include those on the perfect crystal, and any on an element, but not those behind its hull of competing phases."]}}